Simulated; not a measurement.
{"reaction": "[MoOCl(OH)₃(H₂O)]⁻ + Cl⁻ + H⁺ ⇌ [MoOCl₂(OH)₂(H₂O)]⁻ + H₂O", "what": "Exchange of hydroxide, oxide or water for Cl⁻, and a proton, to give Mo(V) with 2 × chloride, at a net charge of −1", "ligand": {"name": "chloride", "as_a_neutral_molecule": "HCl", "SMILES_without_its_movable_protons,_and_with_its_donors_numbered": "[Cl-:1]"}, "about": "An equilibrium in water at 25 °C and infinite dilution, of the sort that decides what wet etches, cleans and polishes dissolve and keep in solution. A complex here has one central atom, and is given in its lowest form found, with whatever number of bound waters that has. Ions and ligands are crossed to fill series, so many of these species would really precipitate, polymerise or react further, or form too slowly to be seen, and none of that is considered.", "series": ["Exchange of hydroxide, oxide or water for Cl⁻, and a proton, to give M(V) with 2 × chloride, at a net charge of −1", "Exchange of hydroxide, oxide or water for L, with a charge of −1, and a proton, to give Mo(V) with 2 × L, at a net charge of −1", "Exchange of hydroxide, oxide or water for Cl⁻, and a proton, to give Mo(V) with n × chloride, at a net charge of −1", "Exchange of hydroxide, oxide or water for Cl⁻, and a proton, to give Mo(V) with 2 × chloride, at a net charge of q"], "method": {"solvent": "There are two models of the water, both inside a continuum. The fuller one gives each solute 12 explicit outer waters, beyond any that are bound to its centre. The other has no outer waters. The continuum has no hydrogen bonds, and hydrates small or highly charged ions too weakly, so without outer waters a reaction that neutralises charge is often too favourable by many powers of ten.", "structures": "The learned potential OrbMol-v2, with a cheap continuum and corrections from DFT, searched the number of bound waters, the donors, the protons' places, the shape and the conformation. The lowest forms were then relaxed in B3LYP-D4 by PySCF, in C-PCM water with SMD's radii, with def2-SVP on H to F, def2-TZVP on heavier atoms (less the main groups' f functions), and diffuse functions on N, chalcogens and halogens. They were ranked by their free energy in ωB97M-V, the main method, less 8 kJ/mol for each bound water, which is our estimate of its gain from outer waters. The lowest was given outer waters, as were any close second and any likely form with one or two more bound waters, which may last only among outer ones. The lowest of those was then taken, by that method and the potential's vibrations, or by DFT's own where those were in doubt. It's used in every method. The model with no outer waters uses the form from which that cluster was begun, which needn't be its own lowest. Except under its clusters, a species is described below as it is with no outer waters.", "outer_waters": "The learned potential searched about 250 arrangements of the outer waters on that form, and B3LYP-D4 relaxed the whole of the likeliest cluster in which the solute keeps its protons and ligands. Its vibrations are from one-sided differences of DFT's forces, less the potential's estimate of their anharmonic error. A solute X has the chemical potential of X(H₂O)₁₂, less that of (H₂O)₁₂ at a twelfth of the liquid's concentration. One minimum so stands for the liquid's many arrangements. Bound waters may come off as it relaxes, which leaves more than 12 outer ones, and those further ones are subtracted at water's own chemical potential. The solute's conformation isn't searched again among the waters, so it may keep an inner hydrogen bond that they would really open. A free ligand, or an ion with only water's ligands, usually has the mean of two or three independent searches. Any CCSD(T) value with outer waters is ωB97M-V's, plus what CCSD(T) changes in the reaction without them, in which each proton is for this counted as H₃O⁺ less H₂O. There is none if a species has another form among the waters.", "free_energies": "All methods share the terms for nuclear motion: a rigid rotor with B3LYP-D4's unscaled harmonic vibrations, from differences of its forces, with Grimme's free-rotor entropy for modes under about 100 cm⁻¹. Small imaginary wavenumbers, which waters' nearly free turns often give, count as real. The terms include the spin's multiplicity and the symmetry number, which for a complex and its clusters is that of its donors on the nearest ideal polyhedron, halved if it's chiral and its ligand isn't. A linear complex has the whole molecule's, if that is larger. Other forms, conformers and orbital degeneracy aren't counted. Solutes are at 1 mol/L, and water is the pure liquid.", "stand_ins": "So it searched again, with a closed-shell element standing in for the centre, for the forms and outer waters of [MoOCl(OH)₃(H₂O)]⁻, and for the forms and outer waters of [MoOCl₂(OH)₂(H₂O)]⁻. DFT relaxed both results with the real element, and the second was taken if it was clearly lower or a new form.", "energies": "Final energies are single points by PySCF, in the def2-TZVPD basis with density fitting, in SMD's continuum of water at 25 °C, with SMD18's radii for Br and I and at least 2 Å for each metal. Elements past Kr have def2's scalar-relativistic core potentials, and there is no other relativity, no spin–orbit coupling and no counterpoise correction. The second continuum is C-PCM, with 1.2 times the van der Waals radii (1.32 Å for H, and at least 2.4 Å for metals) and no surface tensions. The values in a vacuum are on the same structures. There most ions with two or more negative charges don't bind their last electrons, which only the basis holds in. Open shells are unrestricted. Several fillings of the centre's open shell were tried where its levels lie close.", "water": "With outer waters, a water molecule's chemical potential is the step from (H₂O)₁₂ to (H₂O)₁₃, by the means of about 16 searches of each. Without them, it's that of one molecule in the continuum, at 55.34 mol/L.", "protons": "With outer waters, the proton's chemical potential is calculated, as the step from (H₂O)₁₂ to H⁺(H₂O)₁₂. Without them it isn't calculated: its hydration free energy is −1112.5 kJ/mol, which Tissandier and colleagues derived from measurements (as given by Kelly, Cramer and Truhlar, J. Phys. Chem. B 111, 408).", "properties": "Charges, spins and Wiberg's bond orders are of ωB97M-V's orbitals in SMD, in intrinsic atomic orbitals that are built on the free atoms' Hartree–Fock orbitals. The frontier levels are that calculation's too, where the lowest empty one is often a diffuse state, and the dipole is about the centre of mass.", "tests": "Of 464 species that were searched again with twice the starts, 13 came out over 14 kJ/mol lower with outer waters, which is 2.5 powers of ten in a constant, and 13 as much higher. The largest fall was 25 kJ/mol. Of 925 searches of outer waters on ions that had several, 1 ended over 25 kJ/mol above their middle one, or the lower of two. Such a stray is left out, but wouldn't be noticed in a complex with a ligand, which nearly always has only one. In 189 reactions with no outer waters, ωB97M-V/def2-QZVPPD was 2.9 kJ/mol from the main method on average (4.2% of their free energies' mean size). In 189 reactions with no outer waters, ωB97M-V by Psi4 was 0.9 kJ/mol from the main method on average (1.3% of their free energies' mean size).", "runs": "The runs below include those on rival forms, whose warnings needn't apply to the forms that are used."}, "results": [{"model": "with 12 outer waters", "equation": "[MoOCl(OH)₃(H₂O)]⁻ + Cl⁻ + H⁺ ⇌ [MoOCl₂(OH)₂(H₂O)]⁻ + H₂O", "known_error": "We found too few measured constants of this sort to check it. As a rough guide, this is the check of our binding constants. Against 553 binding constants that were measured, or follow from measured constants, ωB97M-V's values with 12 outer waters were 2.5 powers of ten off on average (50% of their mean size), with a mean error of +1.8.", "scatter": "Independent searches of one solute's outer waters scatter by about 6 kJ/mol, which here is a standard deviation of about 1.5 in the value.", "log₁₀ K of exchange": {"ωB97M-V": -0.7, "PBE0-D3(BJ)": -1.5, "r²SCAN-D4": -2.6}, "agreement": "The 3 methods agree in sign, and span 1.9. They share the structures and the model of the water, whose errors aren't in that spread."}, {"model": "with no outer waters", "equation": "[MoOCl(OH)₃(H₂O)]⁻ + Cl⁻ + H⁺ ⇌ [MoOCl₂(OH)₂(H₂O)]⁻ + H₂O", "known_error": "We found too few measured constants of this sort to check it. As a rough guide, this is the check of our binding constants. Against 553 binding constants that were measured, or follow from measured constants, ωB97M-V's values with no outer waters were 9.3 powers of ten off on average (185% of their mean size), with a mean error of +9.3.", "log₁₀ K of exchange": {"ωB97M-V": 7.6, "PBE0-D3(BJ)": 10.9, "r²SCAN-D4": 9.6, "LC-ωPBE-D3(BJ)": 10.8}, "agreement": "The 4 methods agree in sign, and span 3.3, or 43% of ωB97M-V's value. They share the structures and the model of the water, whose errors aren't in that spread.", "in_another_continuum": {"ωB97M-V in C-PCM": 5.0}}], "free_energy's_parts_kJ_per_mol": {"ωB97M-V energy in a vacuum": -1475.9, "ωB97M-V SMD solvation": 271.2, "the protons' cited hydration": 1112.5, "B3LYP-D4 nuclear motion, with spin and symmetry": 48.9, "total with no outer waters": -43.3, "ωB97M-V change to the model with outer waters": 47.2, "total with 12 outer waters": 3.9}, "second_search": {"about": "The species were searched again, with twice the starts and other random numbers, and their outer waters once more. The record's other values are the first search's.", "equation": "[MoOCl(OH)₃]⁻ + Cl⁻ + H⁺ ⇌ [MoOCl₂(OH)₂]⁻ + H₂O", "ωB97M-V's log₁₀ K of exchange": {"with 12 outer waters": 0.5, "with no outer waters": 6.6}, "ωB97M-V_free_energy_above_the_first_search's_form_with_no_outer_waters_kJ_per_mol": {"[MoOCl(OH)₃(H₂O)]⁻": -11.3, "Cl⁻": 0.0, "[MoOCl₂(OH)₂(H₂O)]⁻": -5.4}}, "species": [{"species": "[MoOCl(OH)₃(H₂O)]⁻", "spin": "doublet", "spins_tried": ["doublet"], "ωB97M-V_⟨S²⟩": 0.756, "coordination_number": 6, "shape": "distorted octahedral", "opposite_each_other": ["Cl and OH", "H₂O and O", "OH and OH"], "bonds_to_the_centre": [{"donor": "Cl", "B3LYP-D4_lengths_Å": [2.46], "ωB97M-V_bond_orders": [0.51]}, {"donor": "O", "B3LYP-D4_lengths_Å": [1.694], "ωB97M-V_bond_orders": [1.81]}, {"donor": "OH", "B3LYP-D4_lengths_Å": [1.959, 1.982, 1.984], "ωB97M-V_bond_orders": [0.69, 0.65, 0.65]}, {"donor": "H₂O", "B3LYP-D4_lengths_Å": [2.606], "ωB97M-V_bond_orders": [0.11]}], "ωB97M-V_charges_e": {"Mo": 1.7, "Cl": -0.61, "O": -0.61, "OH, on average": -0.51, "H₂O": 0.06}, "ωB97M-V_spin_on_the_centre": 0.98, "most_positive_proton": {"on": "O", "ωB97M-V_charge_e": 0.415, "B3LYP-D4_bond_length_Å": 0.97}, "ωB97M-V_levels_eV": {"highest filled": -8.538, "lowest empty": 0.325}, "ωB97M-V_dipole_D": 6.07, "ωB97M-V_SMD_solvation_energy_kJ_per_mol": -283.3, "B3LYP-D4_zero_point_energy_kJ_per_mol": 175.9, "symmetry_number": 1, "searched": {"relaxations by the learned potential": 264, "constitutions ranked by DFT": 11, "forms that DFT began to relax": 14}, "other_forms": [{"form": "[MoOCl(OH)₃]⁻", "spin": "doublet", "shape": "trigonal bipyramidal", "donors": {"Cl": 1, "OH": 3, "O": 1}, "free_energy_above_it_with_no_outer_waters_kJ_per_mol": {"ωB97M-V": -11.7, "PBE0-D3(BJ)": -17.2, "r²SCAN-D4": -12.5, "LC-ωPBE-D3(BJ)": -14.5}}], "forms_compared_with_outer_waters": {"about": "Each is from its own search, and as DFT left it. Their free energies are by ωB97M-V and the learned potential's vibrations, and are unsure by about 10 kJ/mol. ", "forms": [{"form": "[MoOCl(OH)₃(H₂O)]⁻", "spin": "doublet", "shape": "octahedral", "donors": {"Cl": 1, "O": 1, "OH": 3, "H₂O": 1}, "free_energy_kJ_per_mol": 0}, {"form": "[MoOCl(OH)₃]⁻", "spin": "doublet", "shape": "square pyramidal", "donors": {"Cl": 1, "OH": 3, "O": 1}, "free_energy_kJ_per_mol": 10}]}, "its_clusters_with_outer_waters": [{"hydrogen_bonds_given_to_the_outer_waters": 4, "hydrogen_bonds_taken_from_them": 7, "ωB97M-V_charge_on_them_e": -0.21, "B3LYP-D4_bonds_to_the_centre_Å": {"Cl": [2.49], "O": [1.687], "OH": [1.974, 1.983, 1.997], "H₂O": [2.478]}, "ωB97M-V_chemical_potential_less_that_with_no_outer_waters_kJ_per_mol": 1.1}]}, {"species": "Cl⁻", "spin": "singlet", "ωB97M-V_most_negative_donor's_charge_e": -1.0, "ωB97M-V_levels_eV": {"highest filled": -8.9, "lowest empty": 2.17}, "ωB97M-V_dipole_D": 0.0, "ωB97M-V_SMD_solvation_energy_kJ_per_mol": -269.7, "B3LYP-D4_zero_point_energy_kJ_per_mol": 0.0, "symmetry_number": 1, "its_clusters_with_outer_waters": [{"hydrogen_bonds_given_to_the_outer_waters": 0, "hydrogen_bonds_taken_from_them": 4, "ωB97M-V_charge_on_them_e": -0.25, "ωB97M-V_chemical_potential_less_that_with_no_outer_waters_kJ_per_mol": -32.2}, {"hydrogen_bonds_given_to_the_outer_waters": 0, "hydrogen_bonds_taken_from_them": 4, "ωB97M-V_charge_on_them_e": -0.27, "ωB97M-V_chemical_potential_less_that_with_no_outer_waters_kJ_per_mol": -30.5}, {"hydrogen_bonds_given_to_the_outer_waters": 0, "hydrogen_bonds_taken_from_them": 4, "ωB97M-V_charge_on_them_e": -0.26, "ωB97M-V_chemical_potential_less_that_with_no_outer_waters_kJ_per_mol": -31.9}]}, {"species": "[MoOCl₂(OH)₂(H₂O)]⁻", "spin": "doublet", "spins_tried": ["doublet"], "ωB97M-V_⟨S²⟩": 0.757, "coordination_number": 6, "shape": "distorted octahedral", "opposite_each_other": ["Cl and OH", "Cl and OH", "H₂O and O"], "bonds_to_the_centre": [{"donor": "Cl", "B3LYP-D4_lengths_Å": [2.451, 2.454], "ωB97M-V_bond_orders": [0.54, 0.53]}, {"donor": "O", "B3LYP-D4_lengths_Å": [1.685], "ωB97M-V_bond_orders": [1.88]}, {"donor": "OH", "B3LYP-D4_lengths_Å": [1.951, 1.959], "ωB97M-V_bond_orders": [0.72, 0.7]}, {"donor": "H₂O", "B3LYP-D4_lengths_Å": [2.5], "ωB97M-V_bond_orders": [0.14]}], "ωB97M-V_charges_e": {"Mo": 1.61, "Cl, on average": -0.59, "H₂O": 0.08, "OH, on average": -0.47, "O": -0.56}, "ωB97M-V_spin_on_the_centre": 0.98, "most_positive_proton": {"on": "O", "ωB97M-V_charge_e": 0.419, "B3LYP-D4_bond_length_Å": 0.971}, "ωB97M-V_levels_eV": {"highest filled": -8.741, "lowest empty": -0.11}, "ωB97M-V_dipole_D": 5.51, "ωB97M-V_SMD_solvation_energy_kJ_per_mol": -251.0, "B3LYP-D4_zero_point_energy_kJ_per_mol": 147.3, "symmetry_number": 1, "searched": {"relaxations by the learned potential": 264, "constitutions ranked by DFT": 19, "forms that DFT began to relax": 14}, "other_forms": [{"form": "[MoOCl₂(OH)₂]⁻", "spin": "doublet", "shape": "trigonal bipyramidal", "donors": {"Cl": 2, "OH": 2, "O": 1}, "free_energy_above_it_with_no_outer_waters_kJ_per_mol": {"ωB97M-V": -5.2, "PBE0-D3(BJ)": -10.6, "r²SCAN-D4": -4.2, "LC-ωPBE-D3(BJ)": -7.7}}], "B3LYP-D4_harmonic_wavenumbers_cm⁻¹": "102 111 131 148 155 167 192 211 242 254 264 280 302 347 386 483 522 548 592 775 795 972 1587 3743 3745 3760 3818", "B3LYP-D4_atoms_Å": "Mo 0.000 0.000 0.000; Cl -0.123 -2.046 1.343; Cl 1.606 -1.033 -1.541; O -1.461 -1.450 -1.419; O -1.762 0.463 0.697; O -0.433 1.250 -1.444; O 1.097 0.835 0.970; H -2.167 1.213 0.229; H -1.872 -2.149 -0.884; H 0.175 1.201 -2.200; H -0.928 -1.927 -2.076", "forms_compared_with_outer_waters": {"about": "Each is from its own search, and as DFT left it. Their free energies are by ωB97M-V and the learned potential's vibrations, and are unsure by about 10 kJ/mol. ", "forms": [{"form": "[MoOCl₂(OH)₂(H₂O)]⁻", "spin": "doublet", "shape": "octahedral", "donors": {"Cl": 2, "H₂O": 1, "OH": 2, "O": 1}, "free_energy_kJ_per_mol": 0}, {"form": "[MoOCl₂(OH)₂]⁻", "spin": "doublet", "shape": "trigonal bipyramidal", "donors": {"Cl": 2, "OH": 2, "O": 1}, "free_energy_kJ_per_mol": 2}]}, "its_clusters_with_outer_waters": [{"hydrogen_bonds_given_to_the_outer_waters": 3, "hydrogen_bonds_taken_from_them": 5, "ωB97M-V_charge_on_them_e": -0.12, "B3LYP-D4_bonds_to_the_centre_Å": {"Cl": [2.469, 2.479], "O": [1.684], "OH": [1.939, 1.947], "H₂O": [2.467]}, "ωB97M-V_chemical_potential_less_that_with_no_outer_waters_kJ_per_mol": 14.8}], "the_first_cluster's_B3LYP-D4_atoms_Å": "Mo 0.000 0.000 0.000; Cl 0.395 -1.853 1.599; Cl -0.191 -1.653 -1.824; O -2.305 -0.822 0.310; O -0.561 1.069 1.527; O -0.917 1.293 -1.116; O 1.627 0.371 -0.226; H -1.165 1.832 1.367; H -2.502 -1.211 1.201; H -1.276 1.063 -2.008; H -2.543 -1.515 -0.326; O -3.820 2.955 -2.084; H -4.041 2.343 -1.348; H -3.040 3.443 -1.737; O -1.443 3.938 -0.880; H -1.793 3.934 0.033; H -1.142 2.999 -0.985; O -1.524 0.316 3.900; H -2.066 -0.469 3.671; H -1.096 0.560 3.033; O -2.893 2.652 4.255; H -3.812 2.479 4.509; H -2.464 1.760 4.209; O -2.912 -1.842 2.770; H -3.856 -2.002 2.928; H -2.477 -2.696 2.930; O -4.138 1.256 0.119; H -4.988 0.926 0.446; H -3.522 0.486 0.147; O -2.281 1.106 -3.510; H -2.726 0.234 -3.430; H -2.903 1.755 -3.105; O 0.549 0.057 5.636; H -0.255 0.094 5.055; H 0.477 -0.782 6.115; O -2.562 3.064 1.530; H -3.224 2.473 1.107; H -2.733 3.000 2.499; O -3.192 -1.524 -3.109; H -2.327 -1.719 -2.699; H -3.823 -1.567 -2.374; O 2.505 2.448 2.481; H 2.450 1.540 2.868; H 3.089 2.934 3.080; O 2.335 -0.102 3.533; H 1.752 -0.054 4.330; H 1.821 -0.643 2.902"}], "run_times": ["a search by a learned potential (OrbMol-v2, with a cheap continuum), with single points and forces by B3LYP-D4 in C-PCM water in PySCF, 2 runs (12 to 14 atoms): 227 to 355 s each on 8 vCPUs (AMD EPYC).", "relaxation of the likeliest forms by B3LYP-D4 in C-PCM water, in PySCF, 8 runs (11 to 12 atoms): 272 to 883 s each on 8 vCPUs (AMD EPYC, Intel Xeon).", "a search by a learned potential (OrbMol-v2, with a cheap continuum and a closed-shell stand-in for the centre), with single points and forces by B3LYP-D4 in C-PCM water in PySCF, 2 runs (12 to 14 atoms): 176 to 385 s each on 8 vCPUs (AMD EPYC, Intel Xeon).", "a search by a learned potential (OrbMol-v2, with a cheap continuum), with single points by B3LYP-D4 in C-PCM water in PySCF (3 atoms): 18 s on 8 vCPUs (AMD EPYC).", "relaxation of the likeliest forms by B3LYP-D4 in C-PCM water, in PySCF (3 atoms): 17 s on 4 vCPUs (AMD EPYC).", "vibrations by B3LYP-D4 in C-PCM water, in PySCF, 5 runs (3 to 9 atoms): 5 to 293 s each on 4 vCPUs (AMD EPYC, Intel Xeon).", "def2-TZVPD single points in PySCF, in four functionals in SMD water, and in ωB97M-V also in C-PCM and a vacuum, 19 runs (1 to 12 atoms): 9 to 406 s each on 4 vCPUs (AMD EPYC).", "vibrations by B3LYP-D4 in C-PCM water, in PySCF, 4 runs (11 to 12 atoms): 163 to 214 s each on 16 vCPUs (AMD EPYC, Intel Xeon).", "a search of outer waters by a learned potential (OrbMol-v2, with a cheap continuum), 12 runs (37 to 48 atoms): 419 to 932 s each on 32 vCPUs (AMD EPYC, Intel Xeon).", "relaxation with outer waters by B3LYP-D4 in C-PCM water, in PySCF, 20 runs (37 to 48 atoms): 214 to 2,226 s each on 16 vCPUs (AMD EPYC, Intel Xeon).", "a search of outer waters by a learned potential (OrbMol-v2, with a cheap continuum), with a closed-shell stand-in for the centre, 8 runs (44 to 48 atoms): 760 to 1,176 s each on 32 vCPUs (AMD EPYC, Intel Xeon).", "def2-TZVPD single points in PySCF, in three functionals in SMD water, 8 runs (44 to 48 atoms): 910 to 1,875 s each on 16 vCPUs (AMD EPYC, Intel Xeon).", "vibrations with outer waters by B3LYP-D4 in C-PCM water, in PySCF, 14 runs (37 to 48 atoms): 642 to 2,155 s each on 32 vCPUs (AMD EPYC, Intel Xeon).", "single point by B3LYP-D4 in C-PCM water, in PySCF (1 atoms): 11 s on 4 vCPUs (AMD EPYC).", "def2-TZVPD single points in PySCF, in three functionals in SMD water, 4 runs (37 atoms): 501 to 639 s each on 8 vCPUs (AMD EPYC, Intel Xeon).", "a search by a learned potential (OrbMol-v2, with a cheap continuum), with single points and forces by B3LYP-D4 in C-PCM water in PySCF, 2 runs (12 to 14 atoms): 90 to 171 s each on 16 vCPUs (AMD EPYC, Intel Xeon).", "a search by a learned potential (OrbMol-v2, with a cheap continuum and a closed-shell stand-in for the centre), with single points and forces by B3LYP-D4 in C-PCM water in PySCF, 2 runs (14 to 15 atoms): 168 to 204 s each on 16 vCPUs (AMD EPYC)."]}